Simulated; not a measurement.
{"formula": "FeRu3O6", "space_group": "Cmmm", "property": "plasma frequency and Fermi velocity", "method": {"name": "r²SCAN+U (U = 2.5 eV on Fe)", "program": "The DFT code and BoltzTraP2 26.3.1", "known_error": "In our tests on 28 metals, its plasma frequencies missed the measured ones by 13% in the median and were mostly too high, most of all in the magnets Fe and FeSn, at 1.7 and 2.6 times the measured."}, "notes": ["BoltzTraP2 interpolated the bands from 300 irreducible k-points. The sums over the Fermi surface are at 300 K, without spin–orbit coupling. The plasma frequency is Drude's, unscreened. All electrons are taken to have one mean free path λ, which isn't calculated. Correlations that make electrons heavier are left out.", "These figures depend on the U, and this method can leave a real Mott insulator metallic.", "These are the figures of the magnetic order that is given, and can change much with that order.", "The remaining notes are on the crystal's structure and ground state.", "r²SCAN+U can choose the wrong magnetic order, or give one to a crystal that really has none."], "caution": "The crystal's structure or ground state is in some doubt; see the notes after the results.", "values": {"plasma_frequency_eV": 3.09, "rms_fermi_velocity_1e5_m_per_s": 3.53, "resistivity_times_mean_free_path_1e-16_ohm_m2": 21.3, "lowest_plasma_frequency_eV": 2.31, "highest_plasma_frequency_eV": 4.15, "resistivity_times_mean_free_path_along_best_axis_1e-16_ohm_m2": 13.4, "resistivity_times_mean_free_path_along_worst_axis_1e-16_ohm_m2": 31.5, "spin_polarisation_of_current_percent": -43}, "structure": {"cell": {"a": 7.157, "b": 10.336, "c": 2.989}, "sites": [["Fe", "2a", 0, 0, 0], ["Ru", "2b", 0.5, 0, 0], ["Ru", "4f", 0.25, 0.25, 0.5], ["O", "4j", 0, 0.1496, 0.5], ["O", "8p", 0.1896, 0.3681, 0]], "relaxed_in": "r²SCAN+U (U = 2.5 eV on Fe)", "starting_structure": "a calculated one from the Alexandria database"}, "ground_state": {"method": "r²SCAN+U", "program": "dft", "energy_above_hull_meV_per_atom": 162, "magnetic_order": "ferrimagnetic"}, "notes_on_the_results": {"notes": ["The plasma frequency is 4.15 eV along c, 2.47 along b and 2.31 along a, with a root mean square of 3.09.", "The resistivity times λ is 13.4 × 10⁻¹⁶ Ω m² along c, 28.8 along a and 31.5 along b, with a harmonic mean of 21.3.", "The mean plasma frequency is 1.66 eV for the majority spin and 2.61 eV for the minority spin, which add in squares. In these sums the two spins have 0.23 and 0.10 states per eV and atom, with root-mean-square velocities of 2.26 and 5.45 × 10⁵ m/s. With one relaxation time, the current's spin polarisation is 43%, in favour of the minority spin.", "The remaining notes are on the crystal's structure and ground state.", "The crystal comes out as a metal with its U, which suits insulators: a U favours moments, and an order of charges or orbitals that would open a gap can be missed.", "The ground state leaves out spin–orbit coupling, which is strong on Ru, and can change or remove the moments, and with them the order and any gap."]}, "run_times": {"this_property": ["r²SCAN+U single point with band energies, 3 runs (10 atoms, 832 k-points, spin-polarised): from 13 s (bands at 120 k-points) to 22 s (bands at 320 k-points) on 16 vCPUs (AMD EPYC), summing to 48 s.", "BoltzTraP2, band interpolation and Boltzmann transport, 2 runs (10 atoms, 9 bands): 11 s (300 irreducible k-points) and 12 s (120 irreducible k-points) on 4 vCPUs (Intel Xeon).", "Together these used 14 vCPU-minutes."]}}